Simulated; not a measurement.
{"formula": "Th2RuPt3Si4", "space_group": "P-4m2", "property": "optical response and colour of a metal", "method": {"name": "r²SCAN", "program": "dft", "known_error": "In our tests on 21 metals, its reflectance near 633 nm missed the measured one by 4 percentage points in the median, but by 19 to 28 in copper, TiN and AuAl₂, and in an earlier test by 38 in VN."}, "notes": ["The spectrum is that of independent particles, without local fields or spin–orbit coupling. The free electrons' damping isn't calculated, but taken as 0.1 eV. The transitions between bands are smeared by 0.1 eV, and their lifetimes, which would smooth peaks and dips, are left out.", "A reflectance is a flat surface's at normal incidence, and the colour is that of its mirror reflection in daylight. They and ε are means over polarisations. The film is free-standing and has that mean ε, and the sunlight is AM1.5G. The sphere is far smaller than the wavelength, and a value for a range is a mean over photon energy.", "The lowest plasmon is taken as the first energy at which ε₁ rises through zero with an ε₂ under 2, or under 5 if that zero is sharp. The strongest peak of energy loss can lie far higher. Over 8 eV ε₁ often grazes zero, so the plasmon can be many eV wide, and another zero could have counted. Its energy hasn't been tested against measurement."], "values": {"unscreened_plasma_energy_of_free_electrons_eV": 3.41, "least_unscreened_plasma_energy_over_polarisations_eV": 2.24, "polarisation_of_plasmon_and_onset": "across c", "lowest_plasmon_eV": 17.74, "interband_onset_eV": null, "reflectance_percent": {"450 nm": 46, "550 nm": 49, "633 nm": 49, "650 nm": 49}, "permittivity_at_633_nm": {"ε1": 10, "ε2": 21}, "interband_ε2": {"0.5 eV": 39, "0.75 eV": 17, "1 eV": 13, "1.25 eV": 18, "1.5 eV": 18, "2 eV": 21, "3 eV": 16, "5 eV": 11}, "colour_CIELAB": {"L*": 76, "a*": -1, "b*": 2, "C*": 2}, "sunlight_absorbed_by_an_opaque_piece_percent": 50, "daylight_through_a_10_nm_film_percent": 22, "width_of_hyperbolic_range_eV": 0.0, "absorption_of_a_small_sphere_in_water_um2_per_um3": {"400 to 700 nm": 12, "700 to 1350 nm": 4.8}, "mean_interband_ε2_from_800_to_2500_nm": 19}, "structure": {"cell": {"a": 4.198, "c": 9.996}, "sites": [["Th", "2g", 0, 0.5, 0.2486], ["Ru", "1a", 0, 0, 0], ["Pt", "1b", 0.5, 0.5, 0], ["Pt", "2g", 0, 0.5, 0.6218], ["Si", "1c", 0.5, 0.5, 0.5], ["Si", "1d", 0, 0, 0.5], ["Si", "2g", 0, 0.5, 0.8691]], "relaxed_in": "r²SCAN", "starting_structure": "a calculated one from the Alexandria database"}, "ground_state": {"method": "r²SCAN", "program": "dft", "energy_above_hull_meV_per_atom": 0, "magnetic_order": "none"}, "notes_on_the_results": {"notes": ["The free electrons' plasma energy is 3.41 eV (3.9 across c and 2.2 along c). The plasmon is given for light polarised across c, where the crystal conducts best. That polarisation's ε₁ first rises through zero at 0.89 eV, but with an ε₂ of 15 that is too damped to count as a plasmon. The lowest zero that is sharp, or has little loss, is the plasmon at 17.74 eV.", "Up to 8 eV, the mean ε₂ of the transitions between bands has local peaks of 21 at 2.0 eV and 12 at 4.6 eV. For light polarised across c, the ε₂ of the transitions between bands is already over 1 at 0.3 eV, the lowest energy that is looked at, so no onset is given. A clear window, in which it stays under 1 just above the plasmon, is looked for only where the plasmon lies under 5 eV.", "At 633 nm, depending on the polarisation, it reflects 48% across c and 52% along c, a contrast of 3 points by the unrounded values.", "Between 0.5 and 5 eV, a small sphere of it in water absorbs with its most prominent peak at 3.66 eV, where its cross-section for each volume is 34 μm² per μm³ and ε is 0.38 + 8.8i for the polarisation that absorbs most. The sphere's plasmon needs ε₁ near −3.5 and a small ε₂.", "From 6.05 eV to 7.56 eV, ε₁ is negative for one polarisation and positive for another, and that is the widest of several such stretches. But to count as hyperbolic it has to be larger in size than ε₂ in both, and no such range is 0.05 eV wide. Within that stretch it comes nearest at 6.56 eV, where ε is 1.8 + 7.1i across c and −1.7 + 8.6i along c."]}, "run_times": {"this_property": ["r²SCAN single point with independent-particle optics (10 atoms, 384 k-points, 192-point k-mesh for the optics, 153 bands, k·p interpolation between the k-points): 2.4 min on 4 vCPUs (Intel Xeon)."]}}